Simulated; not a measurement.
{"formula": "Mg3Hf2", "space_group": "R-3m", "property": "orbital make-up of the electronic states", "method": {"name": "r²SCAN, with Löwdin's projections of the states", "program": "our DFT code", "known_error": "In our tests on 61 crystals, our DFT code and VASP agreed within 0.05 eV on a centre and 1 point on a share nine times in ten, but another choice of orbitals often changes a share by 10 to 60% of itself, and typically moves a centre by 0.1 eV, or by 0.3 for an early metal's d and 0.7 for a metal's p."}, "notes": ["Our DFT code projects the states on free atoms' orbitals, made orthogonal by Löwdin's method, and our own script averages over energy, so counts and shares are approximate.", "A shell's centre is the mean energy of the middle 80% of its filled states, over all its element's atoms, and its marks are the means around their 10% and 90% points. Its count includes its share of the bonds, so a formally empty shell has one too.", "Energies are from the Fermi level, and states are counted down to −17 eV. A shell may have gaps between its marks, so its centre is a mean and needn't be a level. Weight in a distant band can pull a mark far out, and the centre too.", "Densities of states are of both spins, and are converged to about 5%, except beside narrow peaks and in dips. Those at the Fermi level are averaged over about 0.1 eV, so beside a steep edge they take in its tail.", "These states are calculated without spin–orbit coupling, which would split Hf 5d."], "caution": "Some of these results are doubtful; see the notes after them.", "values": {"filled_shells": {"Hf 5d": {"electrons_per_atom": 3.2, "centre_eV": -1.71, "lower_mark_eV": -3.4, "upper_mark_eV": -0.4}}, "states_at_the_fermi_level_per_eV_per_atom": 0.4, "mean_states_per_eV_per_atom_in_ranges_from_the_fermi_level": {"−1.5 to 0 eV": 0.64, "−0.3 to 0 eV": 0.4, "0 to 0.3 eV": 0.67, "0 to 1.5 eV": 0.79}, "shares_at_the_fermi_level_percent": {"Hf 5d": 56, "the rest": 44}, "states_at_the_fermi_level_per_eV_per_atom_of_its_element": {"Hf 5d": 0.57}}, "structure": {"cell": {"a": 3.194, "c": 38.498}, "sites": [["Mg", "3a", 0, 0, 0], ["Mg", "6c", 0, 0, 0.4007], ["Hf", "6c", 0, 0, 0.1976]], "relaxed_in": "r²SCAN", "starting_structure": "a calculated one from the Alexandria database"}, "ground_state": {"method": "r²SCAN", "program": "our DFT code", "energy_above_hull_meV_per_atom": 39, "magnetic_order": "none"}, "notes_on_the_results": {"notes": ["Within 1.5 eV of the Fermi level the density of states, per eV and atom and averaged over about 0.1 eV, is highest (1.15) at −1.05 eV. It stays above half of that from −1.33 to −0.83 eV. Within 1.5 eV of the Fermi level it is lowest (0.35) at −0.10 eV.", "The rest of the states lies in shells that aren't named, such as most elements' outer s, or in no orbital, as between the atoms. At the Fermi level it is so large that the named shells are a poor description. Most metals' empty p shells aren't projected on, so their neighbours' counts and shares take in part of that weight."]}, "run_times": {"this_property": ["Our DFT code, r²SCAN single point with density of states (5 atoms, 13×13×13 k-mesh, 24×24×24 k-mesh for the density of states): 30 s on 16 vCPUs (AMD EPYC)."]}}